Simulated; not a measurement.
{"formula": "C13H17BrO5S", "space_group": "P2_1", "property": "relaxed structure and formation energy", "method": {"name": "r²SCAN+rVV10", "program": "dft", "known_error": "On molecular and organic crystals with hydrogen in our tests, none with a Hubbard U, it put 14 formation energies 0.1 eV per atom below their measured enthalpies, and made volumes 5% too small, on average. Its competing phases and elements may have used any of our builds. Put on one zero, their energies agreed within 0.13 meV per atom in nine of ten, but about one magnetic run in fifty ended in another state."}, "notes": ["The hull is built from a list of measured and predicted phases of these elements, in the same method. Most of those were relaxed by a learned potential and then loosely by DFT, which in a few left the potential's cell as it was.", "The formation energy leaves out zero-point energy, which matters with so much hydrogen.", "The cohesive energy is relative to free atoms, and not to free molecules.", "An organic compound can lie far above the hull and still keep, since its bonds change only over high barriers.", "The groups are judged by their atoms' distances, and leave out bonds to metals.", "A label such as C1 counts that element's sites, in the structure's order.", "The formation energy is relative to graphite, H₂ molecules, O₂ molecules, orthorhombic S₈ and solid Br₂.", "Our list of phases has no other structure of this formula, so none was compared.", "In a crystal of molecules, the gap in r²SCAN+rVV10 was typically 35 to 45% narrower than by G₀W₀ in our tests."], "structure": {"cell": {"a": 10.219, "b": 6.939, "c": 10.483, "beta": 103.7}, "sites": [["C", "2a", 0.0463, 0, 0.0738], ["C", "2a", 0.0926, 0.9884, 0.209], ["C", "2a", 0.1263, 0.2799, 0.5345], ["C", "2a", 0.1279, 0.93, 0.9952], ["C", "2a", 0.2174, 0.9064, 0.2636], ["C", "2a", 0.2518, 0.8435, 0.0478], ["C", "2a", 0.2593, 0.3766, 0.596], ["C", "2a", 0.2693, 0.5736, 0.5369], ["C", "2a", 0.2958, 0.8321, 0.1834], ["C", "2a", 0.2801, 0.2053, 0.8194], ["C", "2a", 0.2944, 0.3899, 0.7454], ["C", "2a", 0.3704, 0.3416, 0.1717], ["C", "2a", 0.3623, 0.223, 0.9607], ["H", "2a", 0.0304, 0.0434, 0.2712], ["H", "2a", 0.0514, 0.5605, 0.971], ["H", "2a", 0.0453, 0.357, 0.565], ["H", "2a", 0.1076, 0.2874, 0.428], ["H", "2a", 0.1235, 0.13, 0.5647], ["H", "2a", 0.1901, 0.6651, 0.5588], ["H", "2a", 0.2542, 0.9004, 0.3693], ["H", "2a", 0.2286, 0.499, 0.7731], ["H", "2a", 0.2541, 0.5639, 0.4307], ["H", "2a", 0.2984, 0.4048, 0.2207], ["H", "2a", 0.3131, 0.7873, -0.015], ["H", "2a", 0.3179, 0.0807, 0.7755], ["H", "2a", 0.366, 0.6422, 0.5789], ["H", "2a", 0.3919, 0.7656, 0.2266], ["H", "2a", 0.4046, 0.202, 0.2141], ["H", "2a", 0.3972, 0.4443, 0.7796], ["H", "2a", 0.4558, 0.4368, 0.1748], ["O", "2a", 0.0632, 0.4944, 0.2155], ["O", "2a", 0.1376, 0.1808, 0.8111], ["O", "2a", 0.1472, 0.8349, 0.7595], ["O", "2a", 0.2972, 0.3167, 0.0366], ["O", "2a", 0.4765, 0.1626, -0.0055], ["S", "2a", 0.0795, 0.9698, 0.826], ["Br", "2a", 0.4035, 0.2103, 0.5462]], "relaxed_in": "r²SCAN+rVV10", "before_relaxation": {"source": "a measured one from the Crystallography Open Database", "space_group": "P2_1", "cell": {"a": 10.352, "b": 7.119, "c": 10.652, "beta": 104.89}, "sites": [["C", "2a", 0.0467, 0, 0.0631], ["C", "2a", 0.083, 0.9851, 0.196], ["C", "2a", 0.1267, 0.2866, 0.5387], ["C", "2a", 0.1309, 0.9312, 0.9921], ["C", "2a", 0.2013, 0.9007, 0.2567], ["C", "2a", 0.2515, 0.8418, 0.0527], ["C", "2a", 0.2624, 0.3654, 0.6], ["C", "2a", 0.2813, 0.5579, 0.5454], ["C", "2a", 0.2843, 0.8297, 0.1874], ["C", "2a", 0.2873, 0.2012, 0.8217], ["C", "2a", 0.2995, 0.3784, 0.7479], ["C", "2a", 0.3637, 0.3378, 0.1696], ["C", "2a", 0.3659, 0.2215, 0.9635], ["H", "2a", 0.0274, 0.0321, 0.2447], ["H", "2a", 0.034, 0.556, 0.9789], ["H", "2a", 0.0601, 0.3599, 0.5647], ["H", "2a", 0.1105, 0.2906, 0.4459], ["H", "2a", 0.1224, 0.1589, 0.5662], ["H", "2a", 0.2087, 0.6385, 0.5513], ["H", "2a", 0.2257, 0.8916, 0.3468], ["H", "2a", 0.2435, 0.4737, 0.7723], ["H", "2a", 0.2829, 0.5456, 0.456], ["H", "2a", 0.3039, 0.3967, 0.2132], ["H", "2a", 0.3071, 0.7927, 0.0048], ["H", "2a", 0.3227, 0.0949, 0.7824], ["H", "2a", 0.3641, 0.6112, 0.5943], ["H", "2a", 0.3639, 0.7723, 0.231], ["H", "2a", 0.3908, 0.2177, 0.2085], ["H", "2a", 0.3912, 0.422, 0.7764], ["H", "2a", 0.4411, 0.4157, 0.1774], ["O", "2a", 0.0515, 0.4862, 0.2238], ["O", "2a", 0.1447, 0.1721, 0.8099], ["O", "2a", 0.16, 0.8354, 0.7659], ["O", "2a", 0.2964, 0.3126, 0.0333], ["O", "2a", 0.4771, 0.1626, 0.0025], ["S", "2a", 0.0895, 0.9665, 0.8244], ["Br", "2a", 0.3949, 0.1943, 0.5516]]}}, "values": {"formation_energy_eV_per_atom": -0.314, "energy_above_hull_meV_per_atom": 203, "cohesive_energy_eV_per_atom": 4.6, "band_gap_eV": 4.32, "gap_is_direct": true, "least_direct_gap_eV": 4.32, "density_g_per_cm3": 1.68, "volume_Å3_per_atom": 9.76, "magnetic_order": "none", "covalent_groups_of_non_metals_per_formula_unit": {"C13H17BrO5S": 1}, "dimensions_of_bonding": 0, "is_polar": true, "nearest_neighbours_Å": {"C–H": 1.08, "C–O": 1.21, "C–C": 1.39, "O–S": 1.43, "C–Br": 2.04}, "neighbours": {"C1, C2, C5, C6 and C9": "1 H at 1.08 Å and 2 C at 1.39 Å (C–C–C 118 to 120°)", "C3 and C8": "3 H at 1.09 to 1.10 Å and 1 C at 1.51 to 1.52 Å", "C4": "2 C at 1.39 Å (122° apart) and 1 S at 1.75 Å", "C7": "3 C (1 at 1.51 and 2 at 1.52 Å) and 1 Br at 2.04 Å", "C10": "1 H at 1.09 Å, 1 O at 1.45 Å and 2 C at 1.52 Å", "C11": "2 H at 1.09 and 1.10 Å (106° apart) and 2 C at 1.52 Å (C–C–C 116°)", "C12": "3 H (1 at 1.08 and 2 at 1.09 Å) and 1 O at 1.45 Å", "C13": "2 O at 1.21 and 1.32 Å (126° apart) and 1 C at 1.52 Å", "H1, H2, H3, H4, H5, H6, H7, H8, H9, H10, H11, H12, H13, H14, H15, H16 and H17": "1 C at 1.08 to 1.10 Å", "O1 and O3": "1 S at 1.43 to 1.44 Å", "O2": "1 C at 1.45 Å and 1 S at 1.60 Å (C–O–S 120°)", "O4": "2 C at 1.32 and 1.45 Å (115° apart)", "O5": "1 C at 1.21 Å", "S": "3 O (1 at 1.43, 1 at 1.44 and 1 at 1.60 Å) and 1 C at 1.75 Å", "Br": "1 C at 2.04 Å"}, "lowest_mixture_of_other_formulas": [{"formula": "(H3O)Br·3H2O", "space_group": "P2_1", "share_of_atoms": 0.378, "formation_energy_eV_per_atom": -0.999, "structure_is_from": "the Materials Project"}, {"formula": "C", "share_of_atoms": 0.311}, {"formula": "CH4", "space_group": "I-43m", "share_of_atoms": 0.203, "formation_energy_eV_per_atom": -0.258, "structure_is_from": "the Materials Project"}, {"formula": "H2O", "space_group": "R-3", "share_of_atoms": 0.081, "formation_energy_eV_per_atom": -1.067, "structure_is_from": "the Materials Project"}, {"formula": "S", "share_of_atoms": 0.027}], "energy_above_that_mixture_meV_per_atom": 203}, "measured": ["Measured at 130 K: a = 10.352 Å, b = 7.119 Å, c = 10.652 Å and β = 104.89° (Shaw et al., Acta Crystallographica C, 1995; COD 2003628). The relaxed volume is 4.8% smaller. In the measured cell, the relaxed fractional coordinates put every atom but H within 0.17 Å of its measured place, and every H within 0.36 Å. A measured place of H is often rough, above all where it was found with X-rays, which hardly see H and put it too near the atom that it is bonded to."], "notes_on_the_results": {"notes": ["DFT reaches this structure both by itself and after a learned potential has taken the relaxation's first steps. No distortion of lower symmetry was looked for, except any that an order of spins or orbitals brings, so the crystal may be unstable against one.", "The strongest bonds, judged by their lengths, form separate C₁₃H₁₇O₅SBr groups, and the shortest contact between those is H–O at 2.28 Å. Between atoms other than H it is C–O at 3.15 Å.", "No moments survive from a start with parallel spins.", "The band gap is direct, at the zone-boundary point k = (0.5, 0, 0). Here k is in the reciprocal axes of the conventional cell."]}, "run_times": {"relaxation_and_ground_state": ["The learned potential PET-MAD, first guess at the structure, which DFT may not use (74 atoms): 39 s on 4 vCPUs (Intel Xeon).", "r²SCAN+rVV10 single point, 2 runs (74 atoms, 18 k-points, spin-polarised): 26 to 37 s each on 16 vCPUs (Intel Xeon).", "r²SCAN+rVV10 relaxation, 4 runs (74 atoms): from 17 s (12 k-points, 3 steps) to 1.7 min (54 k-points, 2 steps) on 16 vCPUs (Intel Xeon), summing to 4.2 min.", "r²SCAN+rVV10 single point with band energies, 2 runs (74 atoms, 18 k-points): 32 s (bands at 18 k-points) and 81 s (bands at 52 k-points) on 16 vCPUs (Intel Xeon).", "Together these used 2.0 vCPU-hours."]}}